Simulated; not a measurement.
{"formula": "Ag2SnTeS2", "space_group": "Imm2", "property": "point defect", "of": {"defect": "Ag vacancy"}, "method": {"name": "HSE06 supercell at one k-point, with the atoms held where r²SCAN+rVV10 left them after a search in PBEsol, and corrected for its size", "program": "VASP 6.6.1, with our DFT code for the band gap and the permittivities, and pydefect 0.10.1 for the correction", "known_error": "This sort of defect wasn't checked systematically, but donors' levels deeper than 0.1 eV were 0.3 eV from measured ones on average, and anion vacancies' 0.5 eV."}, "notes": ["A shallow level's depth isn't the hybrid's own, since the model takes its mass and permittivity from the study in r²SCAN.", "The remaining notes are on the crystal's structure and ground state.", "r²SCAN+rVV10 puts Cu's and Ag's filled d levels too high, so such a compound's gap is typically 0.6 to 1.1 eV too narrow, and can close."], "caution": "Some of these results are doubtful; see the notes after them.", "structure": {"cell": {"a": 4.295, "b": 12.346, "c": 6.053}, "sites": [["Ag", "4d", 0, 0.3155, 0], ["Sn", "2a", 0, 0, 0.0825], ["Te", "2b", 0, 0.5, 0.284], ["S", "4d", 0, 0.1661, 0.286]], "relaxed_in": "r²SCAN+rVV10", "starting_structure": "a calculated one, made by putting other elements into a structure from the Materials Project or the Crystallography Open Database and relaxing it with the learned potential PET-OMat"}, "values": {"host_band_gap_eV": 0.94, "stable_charges": [0, -1], "transition_levels": [{"charges": "0/-1", "above_valence_band_eV": 0.04, "below_conduction_band_eV": 0.9, "kind": "shallow acceptor"}]}, "ground_state": {"method": "r²SCAN+rVV10", "program": "our DFT code", "energy_above_hull_meV_per_atom": 67, "magnetic_order": "none"}, "notes_on_the_results": {"notes": ["Charges from +1 to −1 were calculated, in a supercell of 48 atoms whose images lie 10.5 Å apart. There, at one mean-value k-point, away from Γ, VASP relaxed six defect structures with PBEsol, and then, with r²SCAN+rVV10, the best at each charge that the defect held. A relaxation stops, often at its first step in the second functional, once it is predicted to gain under 4 meV more in the first or 8 meV in the second, and that gain is counted. One that runs out of steps may have up to 50 meV left. The size correction (after Kumagai and Oba) uses a static permittivity of 10.4 to 12.3 by axis, from our DFT code's perturbation theory with r²SCAN. That functional gives this crystal a direct gap of only 0.37 eV, so the permittivity is a rough one, from a coarse k-mesh that avoids the points of high symmetry.", "VASP then ran HSE06 on two of the defect's structures and on the perfect cell, with the atoms held. Those are the states that were stable in r²SCAN or might become so, and the hybrid hasn't tested any other charge. The valence-band top is the perfect cell's highest level, moved by r²SCAN's step from its k-point to the true top, and the gap of 0.9 eV is HSE06's by our DFT code. These values leave out spin–orbit coupling, which hardly changes the ground state's gap.", "As the Fermi level rises through the gap, the defect's charge goes from 0 to −1. (0/−1) is shallow: no deeper state of its hole was found, and a hydrogen-like model with a calculated band mass of 0.33 free-electron masses binds it by roughly 0.036 eV. No positive state was found to be stable in the gap.", "Counting from the valence-band top, the study from r²SCAN+rVV10's energies, in the same gap, has (0/−1) shallow, about 0.036 eV from the valence-band top by a hydrogen-like model.", "At a charge of −1, its 3 nearest S (at first 2.52 Å away) move by up to 0.2 Å inwards, and its nearest Te (at first 2.85 Å away) moves about 0.35 Å inwards."]}, "run_times": {"this_property": ["Our DFT code, r²SCAN single point, 2 runs (6 atoms): 9 s (72 k-points) and 19 s (243 k-points) on 4 vCPUs.", "Our DFT code, r²SCAN single point with band energies, 5 runs (6 atoms, 135 k-points): from 8 s (bands at 8 k-points) to 14 s (bands at 5 k-points) on 4 vCPUs, summing to 51 s.", "Our DFT code, HSE06 single point with band energies (6 atoms, 135 k-points, bands at 4 k-points): 50 s on 16 vCPUs (AMD EPYC).", "Our DFT code, HSE06 single point (6 atoms, 135 k-points): 38 s on 16 vCPUs (AMD EPYC).", "Our DFT code, r²SCAN DFPT permittivity and Born charges with their ground state (6 atoms, 48 k-points): 2.9 min on 4 vCPUs (Intel Xeon 6975P-C).", "Our DFT code, r²SCAN DFPT Γ-point phonons with their ground state (6 atoms, 48 k-points): 12 min on 4 vCPUs (Intel Xeon Platinum 8488C).", "pydefect, finite-size charge corrections, 6 runs: 2 to 3 s each on 4 vCPUs, summing to 14 s.", "Its runs, timed or not, include those on the perfect crystal, and the semilocal search for the defect's structures."]}}